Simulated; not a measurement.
{"formula": "VMnNi2", "space_group": "I4/mmm", "property": "relaxed structure and formation energy", "method": {"name": "r²SCAN", "program": "dft", "known_error": "On magnetic metals in our tests, it missed measured formation enthalpies by 0.08 eV per atom and volumes by 2% on average. Its competing phases and elements may have used any of our builds. Put on one zero, their energies agreed within 0.13 meV per atom in nine of ten, but about one magnetic run in fifty ended in another state."}, "notes": ["A learned potential took the relaxation's first steps, and DFT finished it. No distortion of lower symmetry was looked for, except any that an order of spins or orbitals brings, so the crystal may be unstable against one.", "The hull is built from a list of measured and predicted phases of these elements, in the same method. Most of those were relaxed by a learned potential and then loosely by DFT, which in a few left the potential's cell as it was.", "In our tests the cohesive energies of 22 transition metals missed by 0.4 eV per atom on average, and a compound carries its elements' errors in proportion.", "The states at the Fermi level are averaged over about 0.1 eV.", "The formation energy is relative to bcc V, antiferromagnetic δ-Mn (lower in r²SCAN than its usual form) and ferromagnetic fcc Ni.", "r²SCAN can give a metal moments that are too large, or that the real one lacks, and can choose the wrong order."], "values": {"formation_energy_eV_per_atom": -0.224, "energy_above_hull_meV_per_atom": 29, "cohesive_energy_eV_per_atom": 4.53, "band_gap_eV": 0.0, "states_at_fermi_level_per_eV_per_atom": 0.47, "unenhanced_sommerfeld_coefficient_mJ_per_K2_per_mol_of_atoms": 1.1, "density_g_per_cm3": 7.9, "volume_Å3_per_atom": 11.73, "magnetic_order": "antiferromagnetic", "kind_of_order_is_decided_in_this_method": true, "net_moment_μB_per_formula_unit": 0.0, "dimensions_of_bonding": 3, "is_polar": false, "nearest_neighbours_Å": {"Ni–Ni": 2.54, "V–Mn": 2.54}, "neighbours": {"V": "4 Mn at 2.54 Å and 8 Ni at 2.55 Å [cuboctahedron]", "Mn": "4 V at 2.54 Å and 8 Ni at 2.55 Å [cuboctahedron]", "Ni": "4 Ni at 2.54 Å, 4 V at 2.55 Å and 4 Mn at 2.55 Å [cuboctahedron]"}, "shortest_distances_of_other_pairs_Å": {"V–V": 3.6, "Mn–Mn": 3.6}, "lowest_mixture_of_other_formulas": [{"formula": "MnNi", "space_group": "Pm-3m", "share_of_atoms": 0.5, "formation_energy_eV_per_atom": -0.292, "structure_is_from": "the Materials Project"}, {"formula": "V3Ni2", "space_group": "P2/m", "share_of_atoms": 0.312, "formation_energy_eV_per_atom": -0.192, "structure_is_from": "the Materials Project"}, {"formula": "VNi2", "space_group": "Immm", "share_of_atoms": 0.188, "formation_energy_eV_per_atom": -0.226, "structure_is_from": "the Materials Project"}], "energy_above_that_mixture_meV_per_atom": 25}, "structure": {"cell": {"a": 3.599, "c": 7.243}, "sites": [["V", "2a", 0, 0, 0], ["Mn", "2b", 0, 0, 0.5], ["Ni", "4d", 0, 0.5, 0.25]], "relaxed_in": "r²SCAN", "before_relaxation": {"source": "a calculated one from the Alexandria database", "space_group": "I4/mmm", "cell": {"a": 3.543, "c": 7.402}, "sites": [["V", "2a", 0, 0, 0], ["Mn", "2b", 0, 0, 0.5], ["Ni", "4d", 0, 0.5, 0.25]]}}, "notes_on_the_results": {"notes": ["The crystal lies 29 meV per atom above another structure of this formula, one from Alexandria in space group P4/mmm. That structure has a formation energy of −0.252 eV per atom and 11.7 Å³ per atom, and is listed with 4 atoms in its primitive cell. On its own mesh of k-points, that structure's gap is zero in r²SCAN."]}, "run_times": {"relaxation_and_ground_state": ["The learned potential PET-OMat, first guess at the structure, which DFT may not use (4 atoms): 7 s on 4 vCPUs (AMD EPYC).", "r²SCAN single point (4 atoms, 200 k-points, spin-polarised): 19 s on 4 vCPUs (Intel Xeon).", "r²SCAN relaxation (4 atoms, 864 k-points, spin-polarised, 6 steps): 32 s on 4 vCPUs (Intel Xeon).", "r²SCAN relaxation, 3 runs (spin-polarised): from 19 s (8 atoms, 384 k-points, 5 steps) to 23 s (8 atoms, 384 k-points, 9 steps) on 16 vCPUs (Intel Xeon), summing to 63 s.", "r²SCAN single point, 11 runs (spin-polarised, light settings): from 10 s (4 atoms, 800 k-points) to 69 s (8 atoms, 432 k-points) on 4 vCPUs (Intel Xeon), summing to 4.3 min.", "r²SCAN single point, 4 runs (spin-polarised): from 10 s (16 atoms, 216 k-points, light settings) to 25 s (8 atoms, 500 k-points, light settings) on 16 vCPUs, summing to 72 s.", "r²SCAN single point with band energies (8 atoms, 2,250 k-points, bands at 234 k-points, spin-polarised): 27 s on 16 vCPUs (Intel Xeon).", "Together these used 64 vCPU-minutes."]}}